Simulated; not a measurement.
{"material": "amorphous SiO₂/largely crystalline HfO₂ with an oxide layer of 75% Na and 25% In", "family": "dipole layers between amorphous silica and largely crystalline hafnia", "design": {"dopant": "In", "codopant": "Na", "share": 75}, "added_cations_1e14_per_cm2": {"In": 1.81, "Na": 5.44}, "method": "Learned potentials made this structure. NEP89 quenched the two films, and PET-MAD relaxed them, and then, with every mass set to 25 u, melted the middle of the stack at 5000 K, held it at 3200 K for 4.5 ps, cooled it to 1400 K in 9 ps and then to 100 K, and relaxed it. r²SCAN at 500 eV (PAW, Γ point, dipole correction) then relaxed it for up to 12 steps, towards 0.12 eV/Å. Atoms tagged 0 stayed where the potentials put them, and those tagged 2 moved as one body. The undoped stacks' and crystalline oxides' values were calculated beforehand in the DFT code, with the same PAW files. A threshold shift is the vacuum step of a blank, which is the same stack with a layer of HfO₂, less this stack's.", "check_against_measurements": "This method missed its check: for six elements, differences between mean shifts were 0.32 V off, where 0.25 was allowed and predicting no change gives 0.44. That supports a large change's direction, and not its size. The other quantities are unchecked. No measured shift was compared for In. No measured shift was compared for Na.", "limits": "There is no silicon channel, gate metal or fixed charge, and the layer was put at the interface by hand. The potentials have no explicit long-range electrostatics. PET-MAD's energies favour large dipoles more than r²SCAN's do, so it probably exaggerates differences between layers. The slab's free faces can set its gap. The melt's height is fixed by an assumed volume for each oxide, which the added thickness mostly repeats.", "note": "This is one small glass. Its step scatters from glass to glass by 0.6 to 1.2 V, depending on the layer, so only the mean of many is a prediction. A state's shares are as the DFT code divides it among the atoms, and another division would give other shares.", "zero_of_the_shifts": "The blank only adds HfO₂ to HfO₂, which should shift nothing, yet its vacuum step lies 0.26 ± 0.05 V from that of the stack with no layer, for an unknown cause. So the zero of these shifts is unsure by about that much, and those from the blank were mostly more negative than the measured ones.", "threshold_shift_of_all_cells_V": {"mean": -1.382, "standard_error": 0.087, "cells": 126, "mean_from_the_stack_with_no_layer": -1.115}, "r2SCAN": {"vacuum_step_hafnia_less_silica_eV": -0.922, "slab_gap_eV": 3.461, "highest_filled_state_shares": {"Si": 0.05, "O": 0.94, "Hf": 0.0, "In": 0.0, "Na": 0.01}, "lowest_empty_state_shares": {"Si": 0.02, "O": 0.52, "Hf": 0.12, "In": 0.27, "Na": 0.07}, "threshold_shift_V": -0.471, "largest_force_left_eV_per_angstrom": 0.076, "dopants": {"In": {"effective_coordination_number": 4.77, "oxygen_bond_angstrom": 2.145, "share_of_its_oxygens_on_Si": 0.09, "share_of_its_oxygens_on_Hf": 1.0}, "Na": {"effective_coordination_number": 3.88, "oxygen_bond_angstrom": 2.36, "share_of_its_oxygens_on_Si": 0.44, "share_of_its_oxygens_on_Hf": 0.61}}, "Si_O_Si_bridges": 45, "oxygens_on_one_Si": 6, "O_O_bonds": 0}, "structure_from_the_learned_potentials": {"cell_angstrom": [10.5, 10.5, 28.0], "elements": "Si O O O O O O O O O Si Si O Si O O O O O Si O O Si Si Si O O Si O O O O O Si Si Si Si O O O Si O Si O O Si O Si O O O O O O O Si Si O O Si O Si Si O O Si O O O O O Si Hf Hf O Hf Hf O O O Hf O Hf O O O O O O O O O O O Hf Hf O O O O O O O O O O O Hf O O O Hf O Hf Hf O Hf O O Hf O Hf Hf O O Hf O O Hf O O Hf Hf O Hf O O O Hf O Hf O O Hf O In O In O O Na O O Na Na Na Na Na", "tags": "01001000000011111010000110011010001111010101011010101011001001100001111011121212221222222221112211222112122112121211121212221112211121211112122111111111111111", "positions_angstrom": [[1.001, 0.464, 6.076], [1.151, 8.892, 9.333], [0.733, 9.462, 5.449], [10.414, 1.648, 5.735], [2.481, 9.214, 11.641], [9.079, 9.995, 8.413], [3.467, 5.588, 7.288], [7.79, 6.24, 5.088], [2.524, 7.428, 5.463], [0.857, 7.606, 7.401], [3.625, 1.691, 6.54], [9.263, 5.832, 5.671], [8.925, 2.33, 12.501], [4.024, 9.69, 11.465], [6.3, 1.894, 12.444], [7.127, 4.213, 11.867], [7.011, 6.689, 11.474], [1.061, 4.887, 7.638], [0.102, 8.072, 11.628], [0.24, 6.236, 8.031], [2.949, 3.075, 7.026], [9.174, 3.035, 7.768], [0.988, 7.881, 5.798], [7.893, 5.375, 11.056], [3.366, 2.777, 10.331], [4.939, 6.402, 5.14], [7.831, 2.153, 5.71], [1.04, 9.192, 10.913], [0.219, 6.319, 9.632], [4.55, 7.909, 7.22], [4.761, 2.071, 9.742], [6.599, 3.22, 7.768], [0.977, 0.293, 7.682], [2.572, 4.368, 7.901], [7.594, 2.624, 11.718], [0.155, 10.142, 8.915], [0.188, 6.486, 11.242], [7.349, 9.044, 10.285], [10.41, 6.859, 5.078], [5.139, 8.519, 11.852], [3.802, 6.824, 6.255], [7.782, 2.408, 10.07], [9.294, 2.764, 6.144], [7.98, 4.882, 9.492], [5.089, 1.95, 5.872], [6.257, 7.951, 10.797], [3.06, 4.143, 9.436], [7.906, 3.385, 8.745], [3.538, 6.319, 13.668], [3.947, 0.714, 7.773], [4.17, 0.471, 12.416], [9.305, 6.053, 7.295], [0.094, 0.037, 10.582], [6.349, 5.993, 7.25], [2.195, 1.279, 16.752], [4.693, 1.982, 12.702], [7.565, 9.588, 8.744], [6.233, 4.165, 5.313], [1.464, 5.869, 11.987], [6.339, 5.727, 5.643], [6.504, 0.295, 8.518], [4.973, 0.662, 8.988], [2.011, 5.92, 13.594], [2.498, 0.951, 5.628], [7.126, 8.416, 7.725], [6.422, 2.822, 6.181], [9.533, 4.225, 5.418], [9.363, 5.65, 11.681], [5.547, 7.244, 9.523], [2.079, 1.942, 10.576], [4.442, 9.964, 9.938], [5.906, 7.376, 7.955], [1.785, 2.578, 18.712], [8.978, 2.478, 18.646], [1.059, 6.908, 14.476], [8.905, 6.926, 22.493], [5.57, 8.024, 18.629], [1.901, 8.18, 20.909], [3.84, 6.926, 19.018], [1.905, 0.205, 21.104], [3.654, 9.592, 21.392], [5.404, 8.18, 20.911], [7.347, 5.535, 16.959], [0.157, 5.776, 22.917], [3.654, 2.969, 22.864], [8.904, 5.453, 21.107], [0.154, 8.216, 22.865], [5.402, 2.93, 20.907], [7.15, 2.968, 22.863], [7.154, 8.218, 22.868], [3.655, 0.529, 22.917], [3.518, 9.374, 19.227], [3.548, 4.037, 19.171], [4.216, 2.294, 14.23], [3.654, 4.341, 21.392], [0.154, 9.591, 21.395], [1.174, 3.638, 16.966], [4.04, 3.206, 11.816], [0.155, 2.968, 22.862], [7.153, 0.529, 22.922], [1.905, 2.931, 20.907], [7.17, 9.347, 19.243], [0.265, 3.995, 19.293], [3.655, 5.778, 22.92], [5.43, 6.558, 16.913], [8.903, 8.18, 20.911], [5.406, 0.205, 21.103], [2.133, 2.923, 15.277], [5.851, 4.233, 17.904], [5.403, 5.455, 21.104], [3.69, 4.053, 16.178], [7.154, 9.591, 21.397], [5.157, 1.492, 17.033], [1.906, 6.925, 22.491], [5.28, 2.542, 18.833], [0.216, 1.399, 18.646], [0.346, 8.121, 15.863], [8.903, 0.204, 21.108], [5.125, 9.251, 17.099], [5.405, 1.676, 22.491], [7.378, 6.933, 18.509], [8.904, 1.676, 22.492], [5.404, 6.926, 22.493], [7.152, 5.779, 22.917], [3.52, 1.451, 19.018], [3.588, 0.001, 17.555], [7.04, 4.328, 15.355], [0.155, 0.528, 22.918], [1.905, 1.678, 22.491], [0.254, 9.251, 19.362], [9.382, 9.13, 17.038], [1.894, 7.893, 18.834], [7.153, 4.342, 21.392], [1.925, 8.935, 17.034], [0.155, 4.342, 21.392], [0.147, 9.672, 14.797], [7.13, 1.91, 19.072], [0.006, 6.834, 18.893], [8.986, 8.306, 18.802], [1.907, 5.456, 21.101], [0.086, 5.268, 17.648], [3.65, 8.219, 22.863], [8.903, 2.93, 20.909], [3.897, 5.39, 17.672], [9.34, 6.352, 16.403], [0.038, 0.647, 16.346], [1.958, 6.222, 17.405], [5.489, 3.106, 15.707], [8.654, 4.334, 17.921], [8.802, 1.7, 16.796], [7.123, 0.165, 17.267], [1.683, 4.364, 14.006], [0.533, 1.95, 14.68], [8.974, 3.111, 14.717], [10.038, 0.479, 13.045], [4.812, 5.377, 12.143], [0.648, 3.091, 12.029], [4.491, 7.681, 15.11]]}, "structure_after_r2SCAN": {"cell_angstrom": [10.5, 10.5, 28.0], "elements": "Si O O O O O O O O O Si Si O Si O O O O O Si O O Si Si Si O O Si O O O O O Si Si Si Si O O O Si O Si O O Si O Si O O O O O O O Si Si O O Si O Si Si O O Si O O O O O Si Hf Hf O Hf Hf O O O Hf O Hf O O O O O O O O O O O Hf Hf O O O O O O O O O O O Hf O O O Hf O Hf Hf O Hf O O Hf O Hf Hf O O Hf O O Hf O O Hf Hf O Hf O O O Hf O Hf O O Hf O In O In O O Na O O Na Na Na Na Na", "tags": "01001000000011111010000110011010001111010101011010101011001001100001111011121212221222222221112211222112122112121211121212221112211121211112122111111111111111", "positions_angstrom": [[1.001, 0.464, 6.076], [1.168, 8.881, 9.306], [0.733, 9.462, 5.449], [10.414, 1.648, 5.735], [2.52, 9.152, 11.596], [9.079, 9.995, 8.413], [3.467, 5.588, 7.288], [7.79, 6.24, 5.088], [2.524, 7.428, 5.463], [0.857, 7.606, 7.401], [3.625, 1.691, 6.54], [9.263, 5.832, 5.671], [9.012, 2.248, 12.466], [4.062, 9.616, 11.417], [6.385, 1.81, 12.357], [7.223, 4.158, 11.872], [7.082, 6.651, 11.472], [1.061, 4.887, 7.638], [0.153, 8.023, 11.624], [0.24, 6.236, 8.031], [2.949, 3.075, 7.026], [9.174, 3.035, 7.768], [0.988, 7.881, 5.798], [7.971, 5.338, 11.068], [3.394, 2.753, 10.315], [4.939, 6.402, 5.14], [7.831, 2.153, 5.71], [1.07, 9.146, 10.892], [0.203, 6.326, 9.621], [4.55, 7.909, 7.22], [4.787, 2.04, 9.732], [6.599, 3.22, 7.768], [0.977, 0.293, 7.682], [2.572, 4.368, 7.901], [7.685, 2.568, 11.69], [0.16, 10.132, 8.917], [0.254, 6.44, 11.231], [7.37, 9.016, 10.276], [10.41, 6.859, 5.078], [5.183, 8.472, 11.833], [3.802, 6.824, 6.255], [7.826, 2.382, 10.043], [9.294, 2.764, 6.144], [8.008, 4.87, 9.497], [5.089, 1.95, 5.872], [6.303, 7.899, 10.792], [3.071, 4.113, 9.425], [7.906, 3.385, 8.745], [3.716, 6.239, 13.505], [3.947, 0.714, 7.773], [4.224, 0.41, 12.337], [9.305, 6.053, 7.295], [0.116, -0.002, 10.588], [6.349, 5.993, 7.25], [2.493, 1.137, 16.571], [4.784, 1.898, 12.614], [7.565, 9.588, 8.744], [6.233, 4.165, 5.313], [1.574, 5.81, 11.871], [6.339, 5.727, 5.643], [6.504, 0.295, 8.518], [4.974, 0.634, 8.978], [2.201, 5.8, 13.444], [2.498, 0.951, 5.628], [7.126, 8.416, 7.725], [6.422, 2.822, 6.181], [9.533, 4.225, 5.418], [9.44, 5.602, 11.694], [5.583, 7.2, 9.523], [2.12, 1.899, 10.559], [4.461, 9.9, 9.888], [5.906, 7.376, 7.955], [2.102, 2.437, 18.551], [9.29, 2.328, 18.483], [1.237, 6.74, 14.348], [9.222, 6.76, 22.312], [5.867, 7.881, 18.455], [2.218, 8.015, 20.728], [4.148, 6.774, 18.868], [2.222, 0.04, 20.923], [3.971, 9.427, 21.212], [5.721, 8.015, 20.73], [7.646, 5.399, 16.796], [0.474, 5.611, 22.736], [3.971, 2.804, 22.683], [9.221, 5.288, 20.926], [0.471, 8.05, 22.685], [5.72, 2.764, 20.727], [7.467, 2.803, 22.682], [7.471, 8.053, 22.688], [3.972, 0.364, 22.736], [3.834, 9.218, 19.04], [3.858, 3.873, 19.001], [4.374, 2.168, 14.158], [3.972, 4.176, 21.212], [0.471, 9.425, 21.214], [1.449, 3.492, 16.796], [4.105, 3.148, 11.789], [0.472, 2.802, 22.681], [7.47, 0.363, 22.741], [2.222, 2.765, 20.727], [7.475, 9.19, 19.058], [0.57, 3.853, 19.115], [3.972, 5.613, 22.739], [5.729, 6.424, 16.747], [9.22, 8.015, 20.73], [5.723, 0.039, 20.922], [2.392, 2.795, 15.106], [6.146, 4.093, 17.754], [5.72, 5.29, 20.923], [3.952, 3.936, 16.025], [7.471, 9.426, 21.216], [5.463, 1.346, 16.854], [2.223, 6.76, 22.31], [5.588, 2.387, 18.662], [0.54, 1.258, 18.502], [0.6, 8.003, 15.713], [9.22, 0.039, 20.927], [5.417, 9.108, 16.914], [5.722, 1.51, 22.31], [7.671, 6.765, 18.365], [9.221, 1.511, 22.312], [5.721, 6.76, 22.312], [7.47, 5.614, 22.736], [3.829, 1.294, 18.842], [3.886, -0.145, 17.376], [7.294, 4.198, 15.191], [0.472, 0.363, 22.737], [2.222, 1.512, 22.31], [0.562, 9.089, 19.169], [9.64, 8.983, 16.861], [2.194, 7.74, 18.659], [7.47, 4.176, 21.212], [2.215, 8.797, 16.852], [0.472, 4.176, 21.211], [0.436, 9.54, 14.628], [7.442, 1.766, 18.888], [0.306, 6.684, 18.714], [9.281, 8.14, 18.633], [2.224, 5.29, 20.92], [0.376, 5.12, 17.477], [3.967, 8.054, 22.682], [9.22, 2.765, 20.728], [4.207, 5.255, 17.525], [9.595, 6.207, 16.257], [0.366, 0.503, 16.198], [2.264, 6.073, 17.262], [5.742, 2.98, 15.562], [8.953, 4.168, 17.735], [9.12, 1.535, 16.636], [7.434, 0.008, 17.064], [1.921, 4.236, 13.836], [0.795, 1.818, 14.505], [9.22, 2.961, 14.675], [10.165, 0.403, 12.99], [5.07, 5.202, 12.186], [0.744, 2.986, 12.047], [4.694, 7.576, 14.994]]}, "run_times": ["melt and quench of 2 cells with the learned potential PET-MAD, 64 runs (158 atoms): 2,750 to 7,012 s each on 4 vCPUs (AMD EPYC, Intel Xeon).", "r²SCAN relaxation, 126 runs (158 atoms): 117 to 786 s each on 16 vCPUs (AMD EPYC, Intel Xeon).", "HSE06 single point, 4 runs (158 atoms): 365 to 646 s each on 16 vCPUs (AMD EPYC)."]}